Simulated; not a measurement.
{"formula": "V4Al41", "space_group": "F-43m", "property": "optical response and colour of a metal", "method": {"name": "r²SCAN", "program": "dft", "known_error": "In our tests on 21 metals, its reflectance near 633 nm missed the measured one by 4 percentage points in the median, but by 19 to 28 in copper, TiN and AuAl₂, and in an earlier test by 38 in VN."}, "notes": ["The spectrum is that of independent particles, without local fields or spin–orbit coupling. The free electrons' damping isn't calculated, but taken as 0.1 eV. The transitions between bands are smeared by 0.1 eV, and their lifetimes, which would smooth peaks and dips, are left out.", "A reflectance is a flat surface's at normal incidence, and the colour is that of its mirror reflection in daylight. They and ε are means over polarisations. The film is free-standing and has that mean ε, and the sunlight is AM1.5G. The sphere is far smaller than the wavelength, and a value for a range is a mean over photon energy. The dip is the lowest clear local minimum from 390 to 750 nm, and its place is only rough.", "The lowest plasmon is taken as the first energy at which ε₁ rises through zero with an ε₂ under 2, or under 5 if that zero is sharp. The strongest peak of energy loss can lie far higher. Over 8 eV ε₁ often grazes zero, so the plasmon can be many eV wide, and another zero could have counted. Its energy hasn't been tested against measurement."], "values": {"unscreened_plasma_energy_of_free_electrons_eV": 2.3, "lowest_plasmon_eV": 16.33, "interband_onset_eV": null, "reflectance_percent": {"450 nm": 73, "550 nm": 69, "633 nm": 70, "650 nm": 70}, "permittivity_at_633_nm": {"ε1": -11, "ε2": 45}, "dip_in_reflectance": {"wavelength_nm": 540, "reflectance_percent": 69}, "interband_ε2": {"0.5 eV": 91, "0.75 eV": 86, "1 eV": 91, "1.25 eV": 79, "1.5 eV": 60, "2 eV": 44, "3 eV": 22, "5 eV": 5.7}, "plasmonic_quality_−ε1/ε2_at_633_nm": 0.25, "colour_CIELAB": {"L*": 87, "a*": 1, "b*": -2, "C*": 3}, "sunlight_absorbed_by_an_opaque_piece_percent": 28, "daylight_through_a_10_nm_film_percent": 9, "absorption_of_a_small_sphere_in_water_um2_per_um3": {"400 to 700 nm": 6.7, "700 to 1350 nm": 2.1}, "mean_interband_ε2_from_800_to_2500_nm": 81}, "structure": {"cell": {"a": 14.344}, "sites": [["V", "16e", 0.3749, 0.3749, 0.3749], ["Al", "4a", 0, 0, 0], ["Al", "16e", 0.8762, 0.8762, 0.8762], ["Al", "24f", 0.3602, 0, 0], ["Al", "24g", 0.1105, 0.25, 0.25], ["Al", "48h", 0.0655, 0.0655, 0.1987], ["Al", "48h", 0.1846, 0.1846, 0.5514]], "relaxed_in": "r²SCAN", "starting_structure": "a calculated one from the Materials Project"}, "ground_state": {"method": "r²SCAN", "program": "dft", "energy_above_hull_meV_per_atom": 31, "magnetic_order": "none"}, "notes_on_the_results": {"notes": ["The mean ε₁ first rises through zero at 0.43 eV, but with an ε₂ of 114 that is too damped to count as a plasmon. The lowest zero that is sharp, or has little loss, is the plasmon at 16.33 eV.", "The mean ε₂ of the transitions between bands is already over 1 at 0.3 eV, the lowest energy that is looked at, so no onset is given. A clear window, in which it stays under 1 just above the plasmon, is looked for only where the plasmon lies under 5 eV.", "The absorption of a small sphere of it in water has no strong, clear peak between 0.5 and 5 eV, but rises to 42 μm² per μm³ by 5 eV. The sphere's plasmon needs ε₁ near −3.5 and a small ε₂."]}, "run_times": {"this_property": ["r²SCAN single point with independent-particle optics (45 atoms, 5×5×5 k-mesh, 327 bands, k·p interpolation between the k-points): 79 s on 16 vCPUs (AMD EPYC)."]}}